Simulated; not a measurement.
{"formula": "Mg2Cd2TeSe3", "space_group": "C2", "property": "point defect", "of": {"defect": "Te vacancy"}, "method": {"name": "DD-RSH-CAM supercell at one k-point, with the atoms held where r²SCAN+rVV10 left them after a search in PBEsol, and corrected for its size", "program": "VASP 6.6.1, with our DFT code for the band gap and the permittivities, and pydefect 0.10.1 for the correction", "known_error": "Seven anion vacancies' levels were 0.2 eV from measured ones on average."}, "notes": ["Charges from +2 to 0 were calculated, in a supercell of 48 atoms whose images lie 11.5 Å apart. There, at one mean-value k-point, away from Γ, VASP relaxed seven defect structures with PBEsol, and then, with r²SCAN+rVV10, the best at each charge that the defect held. A relaxation stops, often at its first step in the second functional, once it is predicted to gain under 4 meV more in the first or 8 meV in the second, and that gain is counted. One that runs out of steps may have up to 50 meV left. The size correction (after Kumagai and Oba) uses a static permittivity of 8.2 to 8.3 by axis.", "The remaining notes are on the crystal's structure and ground state.", "The gap in r²SCAN+rVV10 is typically 20 to 30% too narrow, by our tests.", "With spin–orbit coupling a gap in r²SCAN+rVV10 is usually too narrow, so it needn't be nearer the real one than the gap without."], "caution": "Some of these results are doubtful; see the notes after them.", "values": {"host_band_gap_eV": 3.01, "stable_charges": [2, 0], "further_charges_may_be_stable": true, "transition_levels": [{"charges": "+2/0", "above_valence_band_eV": 1.76, "below_conduction_band_eV": 1.26}]}, "structure": {"cell": {"a": 13.672, "b": 6.128, "c": 6.129, "beta": 116.44}, "sites": [["Mg", "4c", 0.132, 0, 0.3975], ["Cd", "4c", 0.128, 0.4753, 0.8691], ["Te", "2a", 0, 0.7496, 0], ["Se", "2b", 0, 0.2245, 0.5], ["Se", "4c", 0.25, 0.2359, 0.2595]], "relaxed_in": "r²SCAN+rVV10", "starting_structure": "a calculated one from the Open Quantum Materials Database"}, "ground_state": {"method": "r²SCAN+rVV10", "program": "our DFT code", "energy_above_hull_meV_per_atom": 49, "magnetic_order": "none"}, "notes_on_the_results": {"notes": ["VASP then ran DD-RSH-CAM on three of the defect's structures and on the perfect cell, with the atoms held. Those are the states that were stable in r²SCAN or might become so, and the hybrid hasn't tested any other charge. The valence-band top is the perfect cell's highest level, moved by r²SCAN's step from its k-point to the true top, and the gap of 3.0 eV is DD-RSH-CAM's by our DFT code. These values leave out spin–orbit coupling, which narrows the ground state's gap by 0.15 eV. DD-RSH-CAM's share of exact exchange falls from 100% at short range to 18% at long range, which is the inverse of the crystal's electronic permittivity, and is half way between at 0.4 Å.", "As the Fermi level rises through the gap, the defect's charge goes from +2 to 0. (+2/0) lies 1.76 eV above the valence-band top and 1.26 eV below the conduction-band bottom. It takes more than one electron at once (negative U), and there the charge +1 lies 0.36 eV higher. No negative state was found to be stable in the gap.", "Counting from the valence-band top, the study from r²SCAN+rVV10's energies, in HSE06's gap of 2.4 eV, has (+2/0) at 1.15 eV. That puts (+2/0) 1.23 eV below HSE06's conduction-band bottom.", "At a charge of +2, its 2 nearest Mg (at first 2.76 Å away) move about 0.5 Å outwards, and its 2 nearest Cd (at first 2.79 Å away) move about 0.6 Å outwards. At a charge of 0, its 2 nearest Mg (at first 2.76 Å away) move about 0.05 Å outwards, and its 2 nearest Cd (at first 2.79 Å away) move about 0.8 Å inwards.", "No run was made at a negative charge, since the search stops where PBEsol shows no level of the defect's own for more electrons, so such a state isn't ruled out."]}, "run_times": {"this_property": ["Our DFT code, r²SCAN DFPT permittivity and Born charges with their ground state (8 atoms, 72 k-points, 7×7×7 k-mesh for the density and further k-points of its own for the field's response): 96 s on 16 vCPUs (Intel Xeon).", "Our DFT code, RPA@r²SCAN dielectric matrix at one q-point with its ground state (8 atoms, 4 k-points, 959 empty bands, 150 eV screening cutoff): 26 s on 16 vCPUs (AMD EPYC).", "Our DFT code, DD-RSH-CAM single point (8 atoms, 48 k-points): 77 s on 16 vCPUs (Intel Xeon 6975P-C).", "Our DFT code, r²SCAN single point, 2 runs (8 atoms): 8 s (36 k-points) and 30 s (200 k-points) on 4 vCPUs.", "Our DFT code, r²SCAN single point with band energies (8 atoms, 36 k-points, bands at 106 k-points): 9 s on 16 vCPUs (AMD EPYC).", "Our DFT code, r²SCAN single point with band energies, 2 runs (8 atoms): 8 s (75 k-points, bands at 4 k-points) and 13 s (36 k-points, bands at 5 k-points) on 4 vCPUs.", "Our DFT code, HSE06 single point (8 atoms, 48 k-points): 44 s on 16 vCPUs (AMD EPYC).", "Our DFT code, r²SCAN DFPT Γ-point phonons, permittivity and Born charges with their ground state (8 atoms, 72 k-points, 7×7×7 k-mesh for the density and further k-points of its own for the field's response): 2.6 min on 16 vCPUs (AMD EPYC).", "pydefect, finite-size charge corrections, 8 runs: 2 to 3 s each on 4 vCPUs (AMD EPYC), summing to 19 s.", "Its runs, timed or not, include those on the perfect crystal, and the semilocal search for the defect's structures."]}}